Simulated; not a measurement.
{"formula": "KCu3S2", "space_group": "C2/m", "property": "the gap, split-off energies, and Rashba and valley splittings of an insulator", "method": {"name": "a study of the band edges with spin–orbit coupling, starting from the crystal as relaxed in r²SCAN", "program": "dft", "settings": {"functional": "r2SCAN"}, "run_in": "r²SCAN with spin–orbit coupling", "as_run": ["The DFT code calculated the crystal again in r²SCAN with spin–orbit coupling, self-consistently and with no atom moved."], "in_general": "The DFT code finds the band edges self-consistently with spin–orbit coupling, on the ground state's structure. A Rashba or other linear coefficient is half the slope at which the spins' branches part, from where time reversal joins them. In r²SCAN, split-off energies lie typically 5% under the measurements in Carrier and Wei (arXiv:cond-mat/0403409). One giant Rashba splitting matches Sakano's photoemission (arXiv:1205.3005). The gaps are too narrow. The DFT code gives the levels and spins. Our own scripts take their differences and slopes, and take the crystal field out of a split-off energy by Hopfield's model."}, "notes": ["The DFT code calculated the crystal again in r²SCAN with spin–orbit coupling, self-consistently and with no atom moved.", "The crystal has an inversion, which with time reversal keeps every level twofold, so no band's spins are split."], "structure": {"cell": {"a": 14.52, "b": 3.869, "c": 8.246, "beta": 113.04}, "sites": [["K", "4i", 0.1338, 0, 0.0434], ["Cu", "4i", 0.0649, 0, 0.4115], ["Cu", "4i", 0.31, 0, 0.5799], ["Cu", "4i", 0.4061, 0, 0.3614], ["S", "4i", 0.1935, 0, 0.691], ["S", "4i", 0.4774, 0, 0.7589]], "relaxed_in": "r²SCAN", "starting_structure": "a measured one from the Crystallography Open Database"}, "values": {"band_gap_with_spin–orbit_coupling_in_r²SCAN_in_eV": 0.77, "split-off_energy_of_the_valence_edge_in_r²SCAN_in_eV": null, "spin_splitting_at_the_valence_edge_in_r²SCAN_in_meV": 0, "linear_coefficient_of_the_valence_edge's_spin_splitting_in_r²SCAN_in_eV_Å": 0, "share_of_Rashba's_pattern_in_the_valence_edge's_spins_in_r²SCAN_in_%": 0, "share_of_the_valence_edge's_spins_on_one_axis_in_r²SCAN_in_%": null, "overall_share_of_the_valence_edge's_spins_on_one_axis_in_r²SCAN_in_%": null, "split-off_energy_of_the_conduction_edge_in_r²SCAN_in_eV": null, "spin_splitting_at_the_conduction_edge_in_r²SCAN_in_meV": 0, "linear_coefficient_of_the_conduction_edge's_spin_splitting_in_r²SCAN_in_eV_Å": 0, "share_of_Rashba's_pattern_in_the_conduction_edge's_spins_in_r²SCAN_in_%": 0, "share_of_the_conduction_edge's_spins_on_one_axis_in_r²SCAN_in_%": null, "overall_share_of_the_conduction_edge's_spins_on_one_axis_in_r²SCAN_in_%": null, "valley_splitting_of_the_valence_edge_in_r²SCAN_in_meV": 0}, "notes_on_the_results": {"notes": ["Band gap with the coupling: 0.77 eV, indirect, from the zone-boundary point k = (1, 0, −0.5) to Γ, against 0.77 eV without it. At the conduction edge's k-point the direct gap is only 64 meV wider. Here k is in the reciprocal axes of the conventional cell.", "Without the coupling, neither edge is a threefold level that lies clear of the other bands, so no split-off energy is given."]}, "run_times": {"this_calculation": ["r²SCAN+SOC single point with band energies (12 atoms, 80 k-points, with a search for the band edges over many further k-points): 15 s on 16 vCPUs (AMD EPYC)."]}}